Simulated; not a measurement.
{"formula": "Ti5GaSb2", "space_group": "I4/mcm", "property": "orbital make-up of the electronic states", "method": {"name": "r²SCAN, with Löwdin's projections of the states", "program": "our DFT code", "known_error": "In our tests on 61 crystals, our DFT code and VASP agreed within 0.05 eV on a centre and 1 point on a share nine times in ten, but another choice of orbitals often changes a share by 10 to 60% of itself, and typically moves a centre by 0.1 eV, or by 0.3 for an early metal's d and 0.7 for a metal's p."}, "notes": ["Our DFT code projects the states on free atoms' orbitals, made orthogonal by Löwdin's method, and our own script averages over energy, so counts and shares are approximate.", "A shell's centre is the mean energy of the middle 80% of its filled states, over all its element's atoms, and its marks are the means around their 10% and 90% points. Its count includes its share of the bonds, so a formally empty shell has one too.", "Energies are from the Fermi level, and states are counted down to −17 eV. A shell may have gaps between its marks, so its centre is a mean and needn't be a level. Weight in a distant band can pull a mark far out, and the centre too.", "Densities of states are of both spins, and are converged to about 5%, except beside narrow peaks and in dips. Those at the Fermi level are averaged over about 0.1 eV, so beside a steep edge they take in its tail.", "The rest of the states lies in shells that aren't named, such as most elements' outer s, or in no orbital, as between the atoms. Most metals' empty p shells aren't projected on, so their neighbours' counts and shares take in part of that weight.", "These states are calculated without spin–orbit coupling, which would split Sb 5p."], "values": {"filled_shells": {"Ti 3d": {"electrons_per_atom": 3.0, "centre_eV": -1.42, "lower_mark_eV": -4.5, "upper_mark_eV": -0.3}, "Ga 4s": {"electrons_per_atom": 1.1, "centre_eV": -6.93, "lower_mark_eV": -8.7, "upper_mark_eV": -3.4}, "Ga 4p": {"electrons_per_atom": 2.6, "centre_eV": -2.8, "lower_mark_eV": -6.8, "upper_mark_eV": -1.1}, "Sb 5s": {"electrons_per_atom": 1.5, "centre_eV": -10.47, "lower_mark_eV": -11.3, "upper_mark_eV": -8.0}, "Sb 5p": {"electrons_per_atom": 3.8, "centre_eV": -3.84, "lower_mark_eV": -5.5, "upper_mark_eV": -2.2}}, "states_at_the_fermi_level_per_eV_per_atom": 0.65, "mean_states_per_eV_per_atom_in_ranges_from_the_fermi_level": {"−1.5 to 0 eV": 0.93, "−0.3 to 0 eV": 0.66, "0 to 0.3 eV": 0.77, "0 to 1.5 eV": 0.86}, "shares_at_the_fermi_level_percent": {"Ti 3d": 89, "Sb 5p": 2, "Ga 4p": 2, "the rest": 7}, "states_at_the_fermi_level_per_eV_per_atom_of_its_element": {"Ti 3d": 0.94, "Ga 4s": 0.004, "Ga 4p": 0.1, "Sb 5s": 0.005, "Sb 5p": 0.053}}, "structure": {"cell": {"a": 10.426, "c": 5.185}, "sites": [["Ti", "4b", 0, 0.5, 0.25], ["Ti", "16k", 0.0746, 0.2165, 0], ["Ga", "4a", 0, 0, 0.25], ["Sb", "8h", 0.1638, 0.6638, 0]], "relaxed_in": "r²SCAN", "starting_structure": "a calculated one from the Materials Cloud three-dimensional crystals database, as copied in the data set Massive Atomic Diversity"}, "ground_state": {"method": "r²SCAN", "program": "our DFT code", "energy_above_hull_meV_per_atom": 0, "magnetic_order": "none"}, "notes_on_the_results": {"notes": ["Within 1.5 eV of the Fermi level the density of states, per eV and atom and averaged over about 0.1 eV, is highest (1.62) at −0.65 eV. It stays above half of that from −0.97 to −0.28 eV. Within 1.5 eV of the Fermi level it is lowest (0.47) at −1.45 eV."]}, "run_times": {"this_property": ["Our DFT code, r²SCAN single point with density of states (16 atoms, 8×8×8 k-mesh, 14×14×14 k-mesh for the density of states): 56 s on 16 vCPUs (AMD EPYC)."]}}